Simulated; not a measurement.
{"formula": "Ba8Al", "space_group": "I4/mmm", "property": "a calculation that gave no result", "of": {"calculation": "magnetocrystalline anisotropy", "settings": {"functional": "r2SCAN", "self-consistent": false}}, "method": {"name": "magnetocrystalline anisotropy, for the crystal as relaxed in r²SCAN", "program": "dft"}, "caution": "The crystal's structure or ground state is in some doubt; see the notes after the results.", "structure": {"cell": {"a": 14.932, "c": 4.712}, "sites": [["Ba", "8h", 0.363, 0.363, 0], ["Ba", "8i", 0.3351, 0, 0], ["Al", "2a", 0, 0, 0]], "relaxed_in": "r²SCAN", "starting_structure": "a calculated one from the Alexandria database"}, "ground_state": {"method": "r²SCAN", "program": "dft", "energy_above_hull_meV_per_atom": 63, "magnetic_order": "antiferromagnetic"}, "notes_on_the_results": {"notes": ["The anisotropy is not settled, since the spins' response to spin–orbit coupling could not be solved.", "The remaining notes are on the crystal's structure and ground state.", "Only some starts reach its moments, and DFT often gives such a metal moments that the real one lacks, so this one's may not be real."]}, "run_times": {"this_calculation": ["r²SCAN single point with force-theorem magnetic anisotropy, stopped by an error, 2 runs (9 atoms, 81 k-points, spin-polarised): 80 s to 2.8 min each on 16 vCPUs (AMD EPYC)."]}}